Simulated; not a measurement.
{"formula": "BaCF", "space_group": "C2/m", "property": "surface energy and band edges", "of": {"face": "(1 1 1)", "termination": "F, with Ba at 0.69 Å beneath it as cut"}, "method": {"name": "r²SCAN on a slab, with HSE06 for the band edges that are marked so", "program": "dft", "known_error": "In our tests on ten faces, ionisation energies were on average 0.4 eV off in HSE06 and 0.8 in r²SCAN, and up to 1.1 and 1.7 too low (MgO), and seven faces' affinities 0.3 and 0.4 eV off on average, and up to 0.9 and 1.2; the surface energy is untested."}, "notes": ["The band edges are the crystal's own, and leave out the face's states in the gap.", "The cut breaks 5.2 Ba–C (2.98 Å) and 5.2 Ba–F (2.69 Å) bonds per nm², for the two new faces together.", "The slab is bare and stoichiometric. A learned potential (PET-OMat) chose its cut and starting positions, from which r²SCAN relaxed it, with its middle held. A reconstruction may have been missed.", "The remaining notes are on the crystal's structure and ground state.", "The gap in r²SCAN is typically 20 to 30% too narrow, by our tests."], "structure": {"cell": {"a": 7.715, "b": 4.382, "c": 7.659, "beta": 94.78}, "sites": [["Ba", "4i", 0.1488, 0, 0.2665], ["C", "4i", 0.4602, 0, 0.068], ["F", "4i", 0.176, 0, 0.6139]], "relaxed_in": "r²SCAN", "starting_structure": "a calculated one from the Alexandria database", "slab": {"atoms": 42, "thickness_A": 23.5, "surface_cell": {"a": 4.44, "b": 8.82, "gamma": 79.5}}}, "values": {"surface_energy_J_per_m2": 0.34, "ionisation_energy_eV": 4.92, "electron_affinity_eV": 1.33, "ionisation_energy_hse06_eV": 5.59, "electron_affinity_hse06_eV": 1.0, "gap_at_face_eV": 3.28, "filled_surface_states_above_valence_top_eV": 0.3, "tensile_surface_stress_averaged_over_directions_N_per_m": 0.7, "outer_atoms_move_out_from_slab_middle_A": {"F": -0.18}}, "ground_state": {"method": "r²SCAN", "program": "dft", "energy_above_hull_meV_per_atom": 28, "magnetic_order": "none"}, "run_times": {"this_property": ["The learned potential PET-OMat, first guess at the structure, which DFT may not use (6 atoms): 16 s on 4 vCPUs (Intel Xeon).", "The learned potential PET-OMat, screening and relaxations of candidate slabs, 3 runs (at most 128 atoms): from 35 s (1 face) to 3.1 min (13 faces) on 16 vCPUs (AMD EPYC), summing to 4.8 min.", "r²SCAN relaxation in a fixed cell, 5 runs (cell with vacuum): from 6 s (18 atoms, 16 k-points, 2 steps) to 23 s (30 atoms, 8 k-points, 8 steps) on 16 vCPUs (AMD EPYC), summing to 78 s.", "r²SCAN relaxation in a fixed cell (12 atoms, 16 k-points, cell with vacuum, 6 steps): 19 s on 4 vCPUs (AMD EPYC).", "r²SCAN single point, 3 runs (15 k-points, cell with vacuum): from 12 s (30 atoms) to 21 s (42 atoms) on 16 vCPUs (AMD EPYC), summing to 49 s.", "r²SCAN single point, 9 runs: from 6 s (12 atoms, 9 k-points, cell with vacuum) to 27 s (24 atoms, 15 k-points, cell with vacuum) on 4 vCPUs (AMD EPYC), summing to 2.2 min.", "r²SCAN single point with band energies, 3 runs (cell with vacuum): from 12 s (18 atoms, 25 k-points, bands at 34 k-points) to 47 s (36 atoms, 15 k-points, bands at 32 k-points) on 16 vCPUs (AMD EPYC), summing to 1.7 min.", "r²SCAN single point with band energies, 2 runs (6 atoms, bands at 1 k-point): 4 s (64 k-points) and 6 s (50 k-points) on 4 vCPUs (AMD EPYC).", "HSE06 single point with band energies (6 atoms, 50 k-points, bands at 3 k-points): 8 s on 16 vCPUs (AMD EPYC).", "HSE06 single point, 3 runs (cell with vacuum): from 11 s (12 atoms, 9 k-points) to 43 s (24 atoms, 9 k-points) on 16 vCPUs, summing to 94 s.", "Together these used 2.9 vCPU-hours.", "These runs were for 3 cuts of its faces together."]}}